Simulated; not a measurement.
{"formula": "Na4MnSbO6", "space_group": "P1", "property": "magnetic ordering temperature, exchange couplings and magnons", "method": {"name": "r²SCAN+U (U = 1.7 eV on Mn) fit to collinear orders' energies, with a classical Monte Carlo", "program": "The DFT code and UppASD 6.0.2", "known_error": "On oxides and fluorides with a U it was mostly too low, and came within a quarter of the measured ordering temperature for 7 of 9 in our first test but only 1 of 11 in a second, where it gave 0.1 to 2 times the measured one, and it was far too high for a ferromagnetic iodide."}, "notes": ["These values belong to the calculated collinear order, which may well not be the real one, and another order would have others.", "The couplings are from the energies of collinear orders, with the relaxed crystal held. 14 runs were made, in cells of up to 24 atoms. The k-meshes have 36 to 48 points.", "They are fitted to E = −Σ J e·e over pairs of unit vectors, so a positive J favours parallel spins. There are 7 couplings, out to 7.3 Å, which take in those of longer bonds. They have as many terms as there are energies, so nothing tests the fit.", "The Curie–Weiss temperature is much rougher than an ordering temperature, and can have the wrong sign where couplings compete.", "A coupling's neighbours are the number of such pairs that an atom of its first site has, on average.", "With the same couplings, quantum spins S would have mean-field and Curie–Weiss temperatures (S + 1)/S times as large as these classical ones.", "With a U the couplings and magnons may still be too strong. Classical spins order too low, which can hide that in the temperature.", "The values leave out spin–orbit coupling.", "The remaining notes are on the crystal's structure and ground state.", "In our tests on oxides, the gap in r²SCAN with a U missed measured ones by 0.5 eV on average, and was about as often too wide as too narrow.", "r²SCAN+U can choose the wrong magnetic order, or give one to a crystal that really has none."], "caution": "The crystal's structure or ground state is in some doubt; see the notes after the results.", "structure": {"cell": {"a": 5.379, "b": 5.383, "c": 5.673, "alpha": 71.73, "beta": 80.33, "gamma": 61.81}, "sites": [["Na", "1a", 0, 0, 0], ["Na", "1a", 0.0079, 0.4928, 0.4991], ["Na", "1a", 0.3116, 0.8399, 0.5039], ["Na", "1a", 0.6786, 0.1569, 0.4914], ["Mn", "1a", 0.3388, 0.3355, 0.9994], ["Sb", "1a", 0.6709, 0.6727, 0.9985], ["O", "1a", -0.0001, 0.3085, 0.1943], ["O", "1a", 0.3745, 0.5546, 0.2025], ["O", "1a", 0.3755, 0.0673, 0.8034], ["O", "1a", 0.6253, 0.444, 0.7968], ["O", "1a", 0.649, 0.8948, 0.2243], ["O", "1a", 0.9732, 0.729, 0.7734]], "relaxed_in": "r²SCAN+U (U = 1.7 eV on Mn)", "starting_structure": "a guess, made by putting other elements into another crystal's structure, and relaxing or resizing it with learned potentials"}, "values": {"curie_temperature_K": 2.6, "mean_field_temperature_K": 3.9, "curie_weiss_temperature_K": 3.9, "model_keeps_the_order": true, "magnon_bandwidth_meV": 1.1, "spin_wave_stiffness_meV_Å2": 1.8, "exchange_stiffness_pJ_per_m": 0.02, "mean_spins_with_what_they_induce_μB": {"Mn": 4.0}, "chief_couplings": [{"pair": "Mn–Mn", "distance_Å": 5.38, "neighbours": 2, "J_meV": 0.23}, {"pair": "Mn–Mn", "distance_Å": 5.38, "neighbours": 2, "J_meV": 0.19}, {"pair": "Mn–Mn", "distance_Å": 5.53, "neighbours": 2, "J_meV": -0.07}, {"pair": "Mn–Mn", "distance_Å": 5.67, "neighbours": 2, "J_meV": 0.03}, {"pair": "Mn–Mn", "distance_Å": 6.48, "neighbours": 2, "J_meV": 0.13}, {"pair": "Mn–Mn", "distance_Å": 7.13, "neighbours": 2, "J_meV": 0.02}, {"pair": "Mn–Mn", "distance_Å": 7.34, "neighbours": 2, "J_meV": -0.03}]}, "ground_state": {"method": "r²SCAN+U", "program": "dft", "energy_above_hull_meV_per_atom": 6, "magnetic_order": "ferromagnetic", "kind_of_order_is_decided_in_this_method": false}, "notes_on_the_results": {"notes": ["All of one atom's couplings add up to: Mn +1.01 meV.", "In the model this order is stable against every small turn, so no spiral, canting or other order lies lower.", "The magnons are from linear spin-wave theory without anisotropy. Their stiffness is the geometric mean of three principal values that run from 0.62 to 5.7 meV Å².", "The remaining notes are on the crystal's structure and ground state.", "The magnetic order is undecided, since the lowest states are too close to rank with confidence.", "The gap depends on the order: in r²SCAN+U and on the same k-points, another state, with opposed spins and no net moment, has a gap that is 0.18 eV wider."]}, "run_times": {"this_property": ["r²SCAN+U single point, 14 runs (24 atoms, spin-polarised): from 9 s (36 k-points) to 39 s (48 k-points) on 16 vCPUs, summing to 4.3 min.", "UppASD, classical Heisenberg Monte Carlo temperature scan with the model's ground state and spin waves (1 spin and 7 couplings per cell, supercells of some thousands of spins): 30 s on 16 vCPUs (AMD EPYC).", "Together these used 77 vCPU-minutes."]}}